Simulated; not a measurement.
{"formula": "Sr4RhPd", "space_group": "C2/c", "property": "Bader charges", "method": {"name": "r²SCAN, with Bader's analysis of the density", "program": "our DFT code", "known_error": "In our tests on over 100 crystals, our DFT code's and VASP's mean charges of an element differed by 0.01 e in the median, and by about 0.3 e at most, in perchlorates, where our DFT code's match a calculation with all the electrons."}, "notes": ["Sites are numbered by element in the order of the structure's list, and are given only where an element's atoms differ by 0.05 e or more.", "A Bader charge is not an oxidation state: in a salt it's usually smaller, and in an alloy it also counts how the atoms share the space.", "Our own script averages the atoms' charges, and gives any maximum of the density on a bond between two like atoms of a non-metal or metalloid to those atoms.", "Electrons between the atoms, as in an electride, count as an atom's unless the density has a maximum there."], "values": {"mean_charges_e": {"Sr": 1.07, "Rh": -2.05, "Pd": -2.22}, "charges_of_unlike_sites_e": {"Sr1": 1.01, "Sr2": 1.12}, "mean_basin_volumes_Å3": {"Sr": 26.4, "Rh": 40.4, "Pd": 53.0}}, "structure": {"cell": {"a": 8.969, "b": 13.268, "c": 6.922, "beta": 104.82}, "sites": [["Sr", "8f", 0.095, 0.1745, 0.0262], ["Sr", "8f", 0.1971, 0.4332, 0.4474], ["Rh", "4e", 0, 0.0021, 0.25], ["Pd", "4e", 0, 0.629, 0.25]], "relaxed_in": "r²SCAN", "starting_structure": "a calculated one from the Alexandria database"}, "ground_state": {"method": "r²SCAN", "program": "our DFT code", "energy_above_hull_meV_per_atom": 45, "magnetic_order": "none"}, "notes_on_the_results": {"notes": ["The remaining notes are on the crystal's structure and ground state.", "Another structure of this formula, one from OQMD in space group C2/c too but with its atoms arranged differently, lies 32 meV per atom below the crystal."]}, "run_times": {"this_property": ["Our DFT code, r²SCAN single point with Bader charges (12 atoms, 252 k-points): 25 s on 16 vCPUs (Intel Xeon)."]}}